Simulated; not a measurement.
{"formula": "YbF2", "space_group": "P4_2/mnm", "property": "plasma frequency and Fermi velocity", "method": {"name": "r²SCAN", "program": "The DFT code and BoltzTraP2 26.3.1", "known_error": "In our tests on 28 metals, its plasma frequencies missed the measured ones by 13% in the median and were mostly too high, most of all in the magnets Fe and FeSn, at 1.7 and 2.6 times the measured."}, "notes": ["BoltzTraP2 interpolated the bands from 1254 irreducible k-points. The sums over the Fermi surface are at 300 K, without spin–orbit coupling. The plasma frequency is Drude's, unscreened. All electrons are taken to have one mean free path λ, which isn't calculated. Correlations that make electrons heavier are left out.", "These are the figures of the magnetic order that is given, and can change much with that order.", "The remaining notes are on the crystal's structure and ground state.", "r²SCAN binds trivalent Yb too weakly, by about 0.6 eV for each Yb atom beyond its usual error, and divalent YbCl₂ by 0.4, in our tests against measurement.", "r²SCAN can give a metal moments that are too large, or that the real one lacks, and can choose the wrong order."], "caution": "Some of these results are doubtful; see the notes after them.", "values": {"plasma_frequency_eV": 1.67, "rms_fermi_velocity_1e5_m_per_s": 1.34, "resistivity_times_mean_free_path_1e-16_ohm_m2": 66.0, "lowest_plasma_frequency_eV": 1.64, "highest_plasma_frequency_eV": 1.68, "resistivity_times_mean_free_path_along_best_axis_1e-16_ohm_m2": 64.2, "resistivity_times_mean_free_path_along_worst_axis_1e-16_ohm_m2": 69.9, "spin_polarisation_of_current_percent": 21}, "structure": {"cell": {"a": 5.262, "c": 3.657}, "sites": [["Yb", "2a", 0, 0, 0], ["F", "4f", 0.3082, 0.3082, 0]], "relaxed_in": "r²SCAN", "starting_structure": "a calculated one from the Alexandria database"}, "ground_state": {"method": "r²SCAN", "program": "dft", "energy_above_hull_meV_per_atom": 102, "magnetic_order": "ferromagnetic", "kind_of_order_is_decided_in_this_method": false}, "notes_on_the_results": {"notes": ["The plasma frequency is 1.68 eV in the ab plane and 1.64 along c, with a root mean square of 1.67.", "The resistivity times λ is 64.2 × 10⁻¹⁶ Ω m² in the ab plane and 69.9 along c, with a harmonic mean of 66.0.", "The mean plasma frequency is 1.30 eV for the majority spin and 1.04 eV for the minority spin, which add in squares. In these sums the two spins have 0.03 and 0.97 states per eV and atom, with root-mean-square velocities of 5.73 and 0.85 × 10⁵ m/s. With one relaxation time, the current's spin polarisation is 21%, in favour of the majority spin.", "r²SCAN puts ytterbium's filled 4f states too high, so the real crystal may be a semiconductor, with no Fermi surface.", "The remaining notes are on the crystal's structure and ground state.", "The crystal lies 102 meV per atom above another structure of this formula, one built by analogy with a form of CaF₂, in space group Fm-3m.", "The magnetic order is undecided, since no order with opposed spins was tried.", "r²SCAN puts ytterbium's filled 4f states too high, which often closes a gap, and then makes its magnetic order unreliable. In that functional the crystal's electrons nearly fill whole bands, so the real one may well be a semiconductor.", "Spin–orbit coupling takes the ground state's density of states at the Fermi level from 0.84 to 1.53 per eV per atom. So large a change may come from a sharp peak, and is then unreliable.", "Its moment on Yb probably comes from its 4f states lying too high, since divalent Yb has none."]}, "run_times": {"this_property": ["r²SCAN single point with band energies (6 atoms, 882 k-points, bands at 84 k-points, spin-polarised): 31 s on 4 vCPUs (AMD EPYC).", "r²SCAN single point with band energies, 7 runs (6 atoms, 882 k-points, spin-polarised): from 24 s (bands at 320 k-points) to 51 s (bands at 627 k-points) on 16 vCPUs (Intel Xeon), summing to 4.2 min.", "BoltzTraP2, band interpolation and Boltzmann transport, 4 runs (6 atoms, 30 bands): from 37 s (195 irreducible k-points) to 63 s (476 irreducible k-points) on 4 vCPUs, summing to 3.2 min.", "Together these used 82 vCPU-minutes."]}}